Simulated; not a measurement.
{"title": "HF replacing Cl on (*O)₃SiCl, with NH₃ as the proton's relay, on α-cristobalite SiO₂(101) with 4.9 Cl per nm²", "sort": "exchange of an end group", "process": "chemical etching, by neutral molecules or atoms in a vacuum, with no ions, light or solvent", "equation": "(*O)₃SiCl + HF(g) + NH₃(g) → (*O)₃SiF + HCl(g) + NH₃(g)", "notation": "A star marks an atom that is bound to the rest of the solid, a dot a dangling bond, and (g) one molecule or atom in the gas.", "surface": "α-cristobalite SiO₂(101) with 4.9 Cl per nm².", "molecules": ["HF, hydrogen fluoride", "NH₃, ammonia"], "series": [{"series": "A molecule breaks one of a surface atom's bonds (the etchant: HF; the surface: α-cristobalite SiO₂(101) with 4.9 Cl per nm²; the site: 1; the bond: to Cl; the atom's end groups: Cl; the atom's bonds to the solid: 3)", "what_changes": "the proton's relay", "here": "NH₃"}, {"series": "A molecule breaks one of a surface atom's bonds (the etchant: HF; the proton's relay: NH₃; the atom's end groups: Cl; the atom's bonds to the solid: 3; the kind of bond: an end group's)", "what_changes": "the surface and its site", "here": "α-cristobalite SiO₂(101) with 4.9 Cl per nm²; site 1; (*O)₃SiCl; bond to Cl"}], "method": {"slab": "The slab was cut from the bulk crystal, with two sheets of tetrahedra. Its lowest layers are held at the bulk's places, and their cut bonds are capped with H. Its top was annealed with the learned potential PET-MAD-S 1.6, and r²SCAN+rVV10 then chose among several forms. For this record DFT relaxed all but the 40 held atoms of the slab's 104 (Si₃₂H₈O₅₆Cl₈), in a periodic cell of 12.86 by 12.86 Å at 99° (1.63 nm²) that is 25 Å high. The cell's sides and the held atoms' places were set beforehand, with our DFT code, another plane-wave PAW code.", "dft": "Plane-wave PAW DFT in VASP 6.6.1, with a cutoff of 500 eV, the Γ point alone, Gaussian smearing of 0.01 eV and a dipole correction. Each gas is one molecule in a box, at the same cutoff. The PAW datasets are VASP's Cl_h, F_GW_new, H_GW, N_GW_new, O_GW_new and Si, whose projectors are applied in real space on slabs. Structures were converged on r²SCAN+rVV10's own forces, to 0.03 eV/Å unless a doubt says otherwise, by our optimiser, in which a learned potential only chooses the next point. Each energy is then a single point from a fresh start, with its total moment held at a whole number. Where a closed shell on a slab had orbitals that polarise easily, or a narrow gap, a start with opposed moments was tried too, and a triplet if that won, if the gap was narrow or, in r²SCAN+rVV10, if one atom had filled and empty levels close together. A molecule with a small gap was tried at other total moments. Other methods began from r²SCAN+rVV10's moments, and on a slab kept an open shell's total. The lowest state is given, and that search can miss a lower one. The values in HSE06-D3(BJ), rev-vdW-DF2 and RPBE are such single points on r²SCAN+rVV10's structures, and not those methods' own minima or saddles. RPBE has no dispersion term, so can put a state that dispersion binds, as it does a large adsorbed molecule, far too high. Short launches in RPBE start each run, seed its spins, and print the charges of r²SCAN+rVV10's orbitals, which they then hold still. Their energies and forces, of which VASP can warn, aren't used. HSE06's exact exchange is on VASP's coarser grid (PRECFOCK = Fast), which by an estimate puts about 1% of such cases off by 0.02 to 0.05 eV, or over 10% of a small value.", "search": "Paths were searched with the potential PET-MAD (PET-MAD-S 1.6, learned from r²SCAN without spin), with D3(BJ) added. From 1 choice of reacting atoms it relaxed 179 poses with the bonds half made, tried to climb from 30 of them to saddles, and drove the bonds from 16 other starts, and found 25 paths, repeats included. 9 of the lowest paths were then tried in DFT. The record gives one that runs downhill from the gas if there is one, and otherwise the lowest, preferring those without side reactions. Each saddle has a negative curvature in DFT, and was followed down on both sides. A lower path, or another reaction altogether, may exist. Any barrier between the gas and the path's start wasn't searched for in DFT. Beside those counts, a second search from 40 new starts, with another learned potential, offered DFT two further paths. The path that is given came from it. The lowest product was also sought by a second search, from new starts. Adsorbed forms were then sought again, by 234 relaxations on PET-MAD, this time also keeping those in which a proton passes to a base. DFT relaxed none of the new forms.", "clusters": "A value “on a cluster” is the slab's in HSE06-D3(BJ), plus the named method's less HSE06-D3(BJ)'s on H7ClFNO3Si, which is cut from each structure around the reacting atoms, with H on its 3 cut bonds. A gas is its own cluster. Those runs are PySCF's, all-electron and scalar-relativistic (X2C), with density fitting and no counterpoise correction. The functionals are in x2c-TZVPPall with added diffuse functions, and the VV10 and rVV10 terms are evaluated on densities that were converged without them. CCSD(T) is on restricted Hartree–Fock orbitals in x2c-TZVPPall, with a frozen core, and without the empty natural orbitals that MP2 and HSE06 hardly fill. MP2 adds those orbitals and the step to x2c-QZVPPall with diffuse functions, without extrapolating. Whatever the cluster leaves out, such as most of a molecule's binding by dispersion, stays the hybrid's. As a test of the cut, the change from r²SCAN+rVV10 to HSE06-D3(BJ) in the barrier differs by 0.08 eV between cluster and slab, or 29% of that value. In six steps of deposition, ωB97M-V's values on a cluster lay a mean 0.07 eV (6%) from its values on the whole slab in our DFT code, mostly binding more, and 0.19 eV (25%) for one adsorption.", "zero_point_terms": "They are harmonic, from the vibrations of 11 atoms at and around the reacting bonds, with all the others held. DFT's are from central differences of 0.03 Å, which soften the turning of an X–H, so that a free H₂'s or HF's reads up to about 200i cm⁻¹. "}, "known_errors": ["Where 17 saddles from the same search were set against experiments, mostly for small molecules on silicon and metals, r²SCAN+rVV10's energy from the gas was off by 0.38 eV on average (70% of their mean size), and too low in 16. Against seven measured activation energies of eliminations from silanes, halodisilanes and germanes in the gas, r²SCAN+rVV10 with zero-point terms was off by 0.18 eV on average (8%), and missed our mark on the changes between like reactions (0.28 eV off, or about 100% of their mean size). On those molecules ωB97M-V (7%) and CCSD(T) (5%) met our marks. The highest step of one atom's removal didn't predict the measured activation energies of eight whole etches of Si and SiO₂, and missed our mark. Three of those, all by halogens or their atoms, had a stage for which no path to a stable product was found, and the other five were off by 0.8 eV on average (about 80%). These checks, and any counts of repeated searches, are from calculations in our DFT code, another code. The quickest 26 of 28 steps that were searched afresh in both codes had the same sort of outcome, though in one a search found only a part of the path. Their r²SCAN+rVV10 barriers and other energies differed by a mean 0.018 eV (under 2%), and by at most 0.05 eV but for two reaction energies (0.13 and 0.28 eV), whose searches probably found different products. The other 2 weren't compared.", "In a random 44 steps with a whole barrier, a harder search from another seed moved that by a mean 0.04 eV (3%), and lowered no highest saddle by over 0.05 eV, but in two it found only a barrier 0.3 or 0.5 eV (5 or 48%) higher. Of eight with a partial or stray path, it lowered one by 1.05 eV (75% of those barriers' mean). Of 11 with no barrier, it gave a saddle in one. ", "Energies are electronic ones, extrapolated to no smearing, with no zero-point, thermal or entropy terms and no spin–orbit coupling. They hold for this slab and coverage, and the slab's size wasn't varied for this case.", "A lower adsorbed form may still lie nearby. "], "reacting_bonds": {"mechanism_searched": "The reacting Si atom gains F, and the Cl atom from which it parts gains H. The proton goes by way of NH₃, which takes it and gives up one of its own.", "site_and_mechanism": "by a relay", "bonds_to_form": ["Si81–F105", "N107–H106", "Cl101–H108"], "bonds_to_break": ["F105–H106", "N107–H108", "Si81–Cl101"]}, "outcome": "Two saddles were found on the path. After that the new bonds are made, but what leaves had to be dragged off, and fell back when it was let go, so the path's end is no minimum. The step's largest rise is from intermediate 3 to the products apart.", "values": [{"quantity": "barrier", "definition": "The energy of saddle 2 less that of the path's start. It's the path's largest rise from a minimum to a later saddle.", "eV": {"r²SCAN+rVV10": 0.27, "CCSD(T) on a cluster": 0.33, "HSE06-D3(BJ)": 0.3, "rev-vdW-DF2": 0.26, "RPBE": 0.39, "ωB97M-V on a cluster": 0.25}, "agreement": "The slab's 3 methods with dispersion span 0.04 eV, or 15% of r²SCAN+rVV10's value.", "zero_point_term_to_add_eV": {"r²SCAN+rVV10": 0.07}}, {"quantity": "saddle's energy from the gas", "definition": "The energy of saddle 2 less that of the reactants apart. It's negative where the saddle lies below the gas's level.", "eV": {"r²SCAN+rVV10": -0.81, "CCSD(T) on a cluster": -0.49, "HSE06-D3(BJ)": -0.62, "rev-vdW-DF2": -0.69, "RPBE": 0.14, "ωB97M-V on a cluster": -0.63}, "agreement": "The slab's 3 methods with dispersion agree on the sign, and span 0.19 eV, or 23% of r²SCAN+rVV10's value. RPBE, without dispersion, has the opposite sign to r²SCAN+rVV10.", "zero_point_term_to_add_eV": {"r²SCAN+rVV10": 0.23}}, {"quantity": "largest rise", "definition": "Each method's own largest rise from one state to a later one, between the reactants and the products, among the states that it calculated. In r²SCAN+rVV10 it's from intermediate 3 to the products apart.", "eV": {"r²SCAN+rVV10": 0.87, "CCSD(T) on a cluster": 0.56, "HSE06-D3(BJ)": 0.79, "rev-vdW-DF2": 0.77, "RPBE": 0.39, "ωB97M-V on a cluster": 0.64}, "agreement": "The slab's 3 methods with dispersion span 0.10 eV, or 11% of r²SCAN+rVV10's value.", "zero_point_term_to_add_eV": {"r²SCAN+rVV10": -0.15}}, {"quantity": "adsorption energy", "definition": "The energy of the path's start less that of the reactants apart. It's negative where the gas binds, before it reacts. Only places near the reacting sites were searched.", "eV": {"r²SCAN+rVV10": -1.08, "CCSD(T) on a cluster": -0.82, "HSE06-D3(BJ)": -0.92, "rev-vdW-DF2": -0.95, "RPBE": -0.25, "ωB97M-V on a cluster": -0.88}, "agreement": "The slab's 3 methods with dispersion agree on the sign, and span 0.16 eV, or 15% of r²SCAN+rVV10's value. RPBE, without dispersion, has the same sign as r²SCAN+rVV10.", "zero_point_term_to_add_eV": {"r²SCAN+rVV10": 0.15}}, {"quantity": "reaction energy", "definition": "The energy of the products apart less that of the reactants apart. It's negative where the step releases energy. The surface after was relaxed from this path's end, and may not be in its lowest form.", "eV": {"r²SCAN+rVV10": -0.55, "CCSD(T) on a cluster": -0.53, "HSE06-D3(BJ)": -0.42, "rev-vdW-DF2": -0.48, "RPBE": -0.59, "ωB97M-V on a cluster": -0.49}, "agreement": "The slab's 3 methods with dispersion agree on the sign, and span 0.13 eV, or 24% of r²SCAN+rVV10's value. RPBE, without dispersion, has the same sign as r²SCAN+rVV10.", "zero_point_term_to_add_eV": {"r²SCAN+rVV10": -0.03}}], "rate_constants": {"about": "log₁₀ of rates in s⁻¹ over one saddle at one site, by harmonic transition-state theory. Each takes its method's energies, and r²SCAN+rVV10's quantum vibrations of the atoms that the zero-point terms cover, with those under 50 cm⁻¹ raised to that. The spread is that of the methods with dispersion. It isn't the whole error, since tunnelling, other paths, anharmonic motion and the other atoms' entropy are left out. None is given where a barrier is too low for the theory, or from a molecule that the method binds by under 3kT. They haven't been checked against measurements, and aren't rates of growth or etching.", "tables": [{"of": "From the path's start over saddle 2. The molecule can desorb instead, so this doesn't rank gases by how readily they react. The products lie above this saddle, so the whole step can be far slower.", "rates": [{"celsius": 25, "log10_per_second": {"r²SCAN+rVV10": 5.4, "CCSD(T) on a cluster": 4.3, "HSE06-D3(BJ)": 4.9, "rev-vdW-DF2": 5.6, "RPBE": 3.3, "ωB97M-V on a cluster": 5.6}, "spread_in_decades": 1.3}, {"celsius": 250, "log10_per_second": {"r²SCAN+rVV10": 7.6, "CCSD(T) on a cluster": 7.0, "HSE06-D3(BJ)": 7.4, "rev-vdW-DF2": 7.7, "RPBE": null, "ωB97M-V on a cluster": 7.8}, "spread_in_decades": 0.8}, {"celsius": 600, "log10_per_second": {"r²SCAN+rVV10": 8.8, "CCSD(T) on a cluster": 8.4, "HSE06-D3(BJ)": 8.6, "rev-vdW-DF2": 8.9, "RPBE": null, "ωB97M-V on a cluster": 8.9}, "spread_in_decades": 0.5}]}]}, "notes": ["Where two minima follow each other on the path, the saddle between them wasn't located. They can differ in conformation or in bonding.", "A separate search over sites and conformers found no product of this equation alone that lies more than 0.05 eV below this path's."], "states": {"about": "All of these are r²SCAN+rVV10's, unless a key names another method. An atom's number is its place in the cell, and a bonded neighbour is any atom within about 1.3 times the sum of the covalent radii, which at a saddle can be a mere contact. Energies count from the surface before the step, with any arriving gas far away. An imaginary wavenumber is from DFT's curvature along a direction that the optimiser's model gave, so its size is roughly a lower limit. Stiff vibrations are the harmonic ones above 1300 cm⁻¹, of the atoms around the reacting bonds alone. A slab's gap and edges are those of the whole thin slab at its k-points, surface states and underside included, so they aren't the material's own. Where a molecule has no bound empty level, its LUMO is a state of its box. The dipole is the whole cell's, and is positive where its positive end is on top. Bader's charges are from VASP's smooth valence density, in basins that critic2 found, and in tests lay up to 0.23 e from those of our DFT code (about 6% of Si's, and 10% of H's). ", "in_order": [{"state": "the surface before the step", "is": "a minimum", "lengths_Å": {"Si81–Cl101": 2.01}, "bonded_neighbours_Å": {"Si81": "O85 1.61, O78 1.61, O57 1.62, Cl101 2.01", "Cl101": "Si81 2.01"}, "bader_charges_e": {"Si81": 3.18, "Cl101": -0.75}, "gap_eV": {"r²SCAN+rVV10": 6.8, "HSE06-D3(BJ)": 7.76}, "band_edges_from_the_vacuum_eV": {"r²SCAN+rVV10": {"highest_filled": -8.57, "lowest_empty": -1.77}, "HSE06-D3(BJ)": {"highest_filled": -9.28, "lowest_empty": -1.51}}, "dipole_e_Å": -0.62}, {"state": "the first arriving gas", "is": "a molecule of HF", "lengths_Å": {"F105–H106": 0.92}, "stiff_vibrations_per_cm": [4055], "bonded_neighbours_Å": {"F105": "H106 0.92", "H106": "F105 0.92"}, "bader_charges_e": {"F105": -0.77, "H106": 0.77}, "homo_lumo_gap_eV": {"r²SCAN+rVV10": 9.72, "HSE06-D3(BJ)": 10.73}}, {"state": "the second arriving gas", "is": "a molecule of NH₃", "lengths_Å": {"N107–H108": 1.01}, "stiff_vibrations_per_cm": [1663, 1665, 3449, 3570, 3574], "bonded_neighbours_Å": {"N107": "H109 1.01, H108 1.01, H110 1.01", "H108": "N107 1.01"}, "bader_charges_e": {"N107": -1.23, "H108": 0.41}, "homo_lumo_gap_eV": {"r²SCAN+rVV10": 6.21, "HSE06-D3(BJ)": 6.75}}, {"state": "the path's start", "is": "a minimum", "energy_eV": -1.08, "lengths_Å": {"Si81–F105": 3.04, "N107–H106": 1.52, "Cl101–H108": 3.17, "F105–H106": 1.0, "N107–H108": 1.01, "Si81–Cl101": 2.02}, "stiff_vibrations_per_cm": [1650, 1651, 2578, 3443, 3557, 3574], "bonded_neighbours_Å": {"Si81": "O78 1.61, O85 1.61, O57 1.62, Cl101 2.02", "Cl101": "Si81 2.02", "F105": "H106 1.00", "H106": "F105 1.00", "N107": "H110 1.01, H108 1.01, H109 1.02", "H108": "N107 1.01"}, "bader_charges_e": {"Si81": 3.19, "Cl101": -0.75, "F105": -0.81, "H106": 0.71, "N107": -1.27, "H108": 0.46, "sum over the atoms from the gas": 0.0}, "gap_eV": {"r²SCAN+rVV10": 6.49, "HSE06-D3(BJ)": 7.51}, "dipole_e_Å": -0.22}, {"state": "saddle 1", "is": "a saddle", "energy_eV": -0.9, "lengths_Å": {"Si81–F105": 2.14, "N107–H106": 1.29, "Cl101–H108": 3.32, "F105–H106": 1.13, "N107–H108": 1.02, "Si81–Cl101": 2.05}, "angles_deg": {"H106–F105–Si81": 111, "Cl101–Si81–F105": 83, "F105–H106–N107": 178, "H108–N107–H106": 109, "N107–H108–Cl101": 104, "Si81–Cl101–H108": 85}, "stiff_vibrations_per_cm": [1361, 1431, 1494, 1653, 1660, 3434, 3538, 3568], "bonded_neighbours_Å": {"Si81": "O78 1.62, O85 1.63, O57 1.67, Cl101 2.05, F105 2.14", "Cl101": "Si81 2.05", "F105": "H106 1.13, Si81 2.14", "H106": "F105 1.13, N107 1.29", "N107": "H110 1.01, H108 1.02, H109 1.02, H106 1.29", "H108": "N107 1.02"}, "bader_charges_e": {"Si81": 3.19, "Cl101": -0.76, "F105": -0.8, "H106": 0.66, "N107": -1.28, "H108": 0.47}, "gap_eV": {"r²SCAN+rVV10": 6.19, "HSE06-D3(BJ)": 7.03}, "dipole_e_Å": -0.04}, {"state": "intermediate 1", "is": "a minimum", "energy_eV": -1.03, "lengths_Å": {"Si81–F105": 1.77, "N107–H106": 1.08, "Cl101–H108": 4.19, "F105–H106": 1.45, "N107–H108": 1.02, "Si81–Cl101": 2.09}}, {"state": "intermediate 2", "is": "a minimum", "energy_eV": -0.99, "lengths_Å": {"Si81–F105": 1.77, "N107–H106": 1.08, "Cl101–H108": 2.67, "F105–H106": 1.48, "N107–H108": 1.02, "Si81–Cl101": 2.12}}, {"state": "saddle 2", "is": "a saddle", "energy_eV": -0.81, "lengths_Å": {"Si81–F105": 1.64, "N107–H106": 1.02, "Cl101–H108": 1.93, "F105–H106": 2.21, "N107–H108": 1.08, "Si81–Cl101": 2.36}, "angles_deg": {"H106–F105–Si81": 102, "Cl101–Si81–F105": 79, "F105–H106–N107": 116, "H108–N107–H106": 105, "N107–H108–Cl101": 167, "Si81–Cl101–H108": 83}, "bonded_neighbours_Å": {"Si81": "F105 1.64, O85 1.65, O78 1.67, O57 1.67, Cl101 2.36", "Cl101": "Si81 2.36", "F105": "Si81 1.64", "H106": "N107 1.02", "N107": "H110 1.02, H106 1.02, H109 1.02, H108 1.08", "H108": "N107 1.08"}, "bader_charges_e": {"Si81": 3.22, "Cl101": -0.72, "F105": -0.86, "H106": 0.53, "N107": -1.3, "H108": 0.57}, "gap_eV": {"r²SCAN+rVV10": 5.47, "HSE06-D3(BJ)": 6.11}, "dipole_e_Å": 0.14}, {"state": "intermediate 3", "is": "a minimum", "energy_eV": -1.42, "lengths_Å": {"Si81–F105": 1.58, "N107–H106": 1.02, "Cl101–H108": 1.58, "F105–H106": 2.36, "N107–H108": 1.25, "Si81–Cl101": 4.13}, "stiff_vibrations_per_cm": [1350, 1354, 1648, 1656, 3429, 3542, 3568], "bonded_neighbours_Å": {"Si81": "F105 1.58, O57 1.61, O78 1.61, O85 1.61", "Cl101": "H108 1.58", "F105": "Si81 1.58", "H106": "N107 1.02", "N107": "H110 1.01, H106 1.02, H109 1.02, H108 1.25", "H108": "N107 1.25, Cl101 1.58"}, "bader_charges_e": {"Si81": 3.26, "Cl101": -0.68, "F105": -0.84, "H106": 0.51, "N107": -1.28, "H108": 0.49}, "gap_eV": {"r²SCAN+rVV10": 4.58, "HSE06-D3(BJ)": 5.4}, "dipole_e_Å": -0.37}, {"state": "the path's end", "is": "no minimum, but the point to which the atoms were dragged", "energy_eV": -1.29, "lengths_Å": {"Si81–F105": 1.57, "N107–H106": 1.01, "Cl101–H108": 1.44, "F105–H106": 3.15, "N107–H108": 1.45, "Si81–Cl101": 4.54}}, {"state": "the surface after the step", "is": "a minimum", "lengths_Å": {"Si81–F105": 1.57}, "bonded_neighbours_Å": {"Si81": "F105 1.57, O85 1.61, O78 1.61, O57 1.61", "F105": "Si81 1.57"}, "bader_charges_e": {"Si81": 3.26, "F105": -0.84}, "gap_eV": {"r²SCAN+rVV10": 6.79, "HSE06-D3(BJ)": 7.75}, "band_edges_from_the_vacuum_eV": {"r²SCAN+rVV10": {"highest_filled": -8.61, "lowest_empty": -1.82}, "HSE06-D3(BJ)": {"highest_filled": -9.32, "lowest_empty": -1.57}}, "dipole_e_Å": -0.67}, {"state": "the first leaving gas", "is": "a molecule of HCl", "lengths_Å": {"Cl101–H108": 1.28}, "stiff_vibrations_per_cm": [2971], "bonded_neighbours_Å": {"Cl101": "H108 1.28", "H108": "Cl101 1.28"}, "bader_charges_e": {"Cl101": -0.29, "H108": 0.29}, "homo_lumo_gap_eV": {"r²SCAN+rVV10": 7.8, "HSE06-D3(BJ)": 8.31}}, {"state": "the second leaving gas", "is": "a molecule of NH₃", "lengths_Å": {"N107–H106": 1.01}, "stiff_vibrations_per_cm": [1664, 1665, 3450, 3571, 3573], "bonded_neighbours_Å": {"H106": "N107 1.01", "N107": "H109 1.01, H110 1.01, H106 1.01"}, "bader_charges_e": {"H106": 0.41, "N107": -1.24}, "homo_lumo_gap_eV": {"r²SCAN+rVV10": 6.21, "HSE06-D3(BJ)": 6.76}}]}, "structures": {"about": "Positions in Å of the reacting groups and the atoms that hold them, with the vacuum along +z. The minima and saddles are r²SCAN+rVV10's. The slab is periodic in its plane, so two bonded atoms may be printed a cell apart.", "the path's start": "O57 5.39 10.96 11.83; O78 4.02 13.09 12.33; Si81 5.27 12.23 12.84; O85 6.66 13.04 12.81; Cl101 4.99 11.58 14.74; F105 5.08 14.92 14.24; H106 5.85 14.76 14.85; N107 7.08 14.50 15.71; H108 7.22 13.51 15.89; H109 7.91 14.85 15.24; H110 7.03 14.97 16.61", "saddle 1": "O57 5.43 11.11 11.84; O78 4.01 13.09 12.34; Si81 5.31 12.35 12.95; O85 6.79 13.01 12.81; Cl101 5.11 11.29 14.69; F105 5.10 14.04 14.26; H106 6.02 14.16 14.89; N107 7.10 14.28 15.59; H108 7.41 13.36 15.89; H109 7.84 14.69 15.03; H110 6.96 14.86 16.41", "saddle 2": "O57 5.49 11.09 11.99; O78 4.18 13.13 12.20; Si81 5.35 12.34 13.08; O85 6.69 13.29 12.92; Cl101 6.34 10.94 14.70; F105 4.68 12.95 14.46; H106 6.33 14.16 15.29; N107 7.13 13.65 15.66; H108 6.94 12.62 15.43; H109 7.98 13.96 15.18; H110 7.21 13.79 16.66", "the surface after the step": "O57 5.38 11.05 11.76; O78 3.94 13.14 12.37; Si81 5.23 12.27 12.80; O85 6.55 13.20 12.84; F105 5.01 11.72 14.25"}, "run_times": ["search for the step's paths with the learned potential PET-MAD and D3(BJ) (110 atoms): 6,353 s on 16 vCPUs (AMD EPYC).", "starts for a second search with the learned potential PET-MAD and D3(BJ) (110 atoms): 369 s on 8 vCPUs (AMD EPYC).", "searches for saddles and their ends with a learned potential, and not DFT (110 atoms): 88 s on one shared H100.", "single points on a second search's paths with the learned potential PET-MAD and D3(BJ) (110 atoms): 151 s on 4 vCPUs (AMD EPYC).", "search for the lowest product with the learned potential PET-MAD and D3(BJ), 2 runs (106 to 110 atoms): 136 to 243 s each on 16 vCPUs (AMD EPYC, Intel Xeon).", "first guesses at the step's saddles with the learned potential PET-MAD and D3(BJ) (106 atoms): 440 s on 16 vCPUs (AMD EPYC).", "relaxations with a learned potential, and not DFT (104 atoms): 26 s on one shared H100.", "checks of the proposed structures with the learned potential PET-MAD and D3(BJ) (106 atoms): 20 s on 8 vCPUs (Intel Xeon).", "search for adsorbed complexes with the learned potential PET-MAD and D3(BJ), 2 runs (110 atoms): 462 to 938 s each on 16 vCPUs (AMD EPYC, Intel Xeon).", "single points of a molecule or a capped cluster in HSE06-D3(BJ), ωB97M-V, r²SCAN+rVV10, in a triple-zeta basis, in PySCF, 10 runs (2 to 14 atoms): 8 to 128 s each on 8 vCPUs (AMD EPYC).", "CCSD(T) of a molecule or a capped cluster in a triple-zeta basis, with MP2 in a quadruple-zeta one, in PySCF, 6 runs (2 to 8 atoms): 6 to 55 s each on 8 vCPUs (AMD EPYC).", "CCSD(T) of a molecule or a capped cluster in a triple-zeta basis, with MP2 in a quadruple-zeta one, in PySCF, 4 runs (14 atoms): 156 to 293 s each on 16 vCPUs (AMD EPYC)."]}